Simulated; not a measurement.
{"formula": "Cs2KNiBr6", "space_group": "P-3m1", "property": "band gap", "method": {"name": "HSE06, without phonons or spin–orbit coupling", "program": "dft", "known_error": "In our tests HSE06 and r²SCAN disagreed on which magnets are half-metals, as on Co₂MnSi and Co₂FeSi, and we have no test of one spin's gap against measurement."}, "notes": ["HSE06 exaggerates a metal's splitting of the spins, and can make a half-metal of one that really has no such gap, or no moments.", "The calculation keeps the crystal's symmetry, so it could miss a gap that needs orbitals or charges to order, or atoms to pair.", "The remaining notes are on the crystal's structure and ground state.", "r²SCAN+U+rVV10 can choose the wrong magnetic order, or give one to a crystal that really has none."], "caution": "The crystal's structure or ground state is in some doubt; see the notes after the results.", "structure": {"cell": {"a": 7.401, "c": 7.704}, "sites": [["Cs", "2d", "1/3", "2/3", 0.3118], ["K", "1a", 0, 0, 0], ["Ni", "1b", 0, 0, 0.5], ["Br", "6i", 0.1622, 0.8378, 0.6896]], "relaxed_in": "r²SCAN+U+rVV10 (U = 2.4 eV on Ni)", "starting_structure": "a calculated one from the Alexandria database"}, "values": {"band_gap_eV": 0.0, "gap_of_one_spin_eV": 3.34, "sizes_of_the_largest_moments_within_atomic_spheres_μB": {"Ni": 1.46}}, "ground_state": {"method": "r²SCAN+U+rVV10", "program": "dft", "energy_above_hull_meV_per_atom": 107, "band_gap_eV": 0.0, "magnetic_order": "ferromagnetic", "kind_of_order_is_decided_in_this_method": false}, "notes_on_the_results": {"notes": ["The valence and conduction bands overlap, by at least 0.47 eV.", "It is a half-metal in HSE06: the minority spin has a gap of 3.34 eV, with the Fermi level about 0.5 eV above the gap's lower edge.", "In r²SCAN+U+rVV10 it is a half-metal too.", "The remaining notes are on the crystal's structure and ground state.", "The magnetic order is undecided, since the lowest states are too close to rank with confidence.", "The crystal comes out as a metal with its U, which suits insulators: a U favours moments, and an order of charges or orbitals that would open a gap can be missed."]}, "run_times": {"this_property": ["HSE06 single point with band energies (10 atoms, 4×4×4 k-mesh, bands at 4 k-points, spin-polarised): 83 s on 16 vCPUs (Intel Xeon).", "HSE06 single point with band energies (10 atoms, 4×4×4 k-mesh, bands at 4 k-points, spin-polarised): 57 s on 32 vCPUs (Intel Xeon).", "PBEsol+U single point, 2 runs (10 atoms, 9 k-points, spin-polarised): 9 s each on 4 vCPUs (Intel Xeon).", "PBEsol+U search for the lowest filling of the orbitals (10 atoms, 9 k-points, spin-polarised, light settings): 8 s on 4 vCPUs (Intel Xeon).", "Together these used 54 vCPU-minutes."]}}